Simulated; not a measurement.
{"formula": "HgZnS2", "space_group": "Pmn2_1", "property": "second-order optical susceptibility", "method": {"name": "r²SCAN perturbation theory to third order, for the electrons at low frequency with the ions held", "program": "The DFT code, with our own scripts for the figures over directions", "known_error": "In our tests on CdTe, ZnGeP₂, GaAs and ZnO, whose gaps in r²SCAN are under 1.5 eV, the largest entries were 1.2, 1.2, 1.35 and 3.2 times those measured with infrared light (ZnO's by Zu et al., arXiv:2304.14532), and a smaller entry was far rougher."}, "notes": ["The response has local fields but no excitons, and keeps r²SCAN's own gap, which is about 0.9 eV on its k-mesh, though a mesh can miss the band edges.", "d is half of χ⁽²⁾, in Voigt's notation with x, y and z along a, b and c. Symmetry, and Kleinman's at low frequency, gives the entries that aren't listed, and all change sign in the inverted crystal.", "A powder's d is Kurtz and Perry's root mean square over orientations, which ignores phase matching. The largest d is a size, without its sign.", "The tests that give the known error had no compound of Hg.", "The values leave out spin–orbit coupling."], "caution": "The crystal's structure or ground state is in some doubt; see the notes after the results.", "values": {"powder_d_pm_per_V": 16.4, "largest_d_with_pump_and_harmonic_polarised_alike_pm_per_V": 34.7, "light_polarised_for_that_d": "along c", "d_pm_per_V": {"d33": -34.7, "d31": 13.6, "d32": 12.2}, "refractive_indices_for_light_polarised": {"along a": 2.623, "along b": 2.664, "along c": 2.586}, "miller_ratio_pm_per_V": 0.08}, "structure": {"cell": {"a": 3.957, "b": 7.012, "c": 6.495}, "sites": [["Hg", "2a", 0, 0.1002, 0], ["Zn", "2a", 0, 0.4212, 0.4962], ["S", "2a", 0, 0.1066, 0.6062], ["S", "2a", 0, 0.4409, 0.1331]], "relaxed_in": "r²SCAN", "starting_structure": "a calculated one from the Alexandria database"}, "ground_state": {"method": "r²SCAN", "program": "dft", "energy_above_hull_meV_per_atom": 39, "magnetic_order": "none"}, "notes_on_the_results": {"notes": ["Miller's ratio is the powder's d over the cube of the mean linear susceptibility. The run bounds its own numerical error at 0.10 pm/V in an entry of d.", "The remaining notes are on the crystal's structure and ground state.", "Another structure of this formula, one built by analogy in space group P-4m2, lies 5 meV per atom below the crystal.", "Without spin–orbit coupling, a narrow gap in r²SCAN of a compound of Sb, Te, Hg or Tl can be too wide as well as too narrow."]}, "run_times": {"this_property": ["r²SCAN DFPT Raman tensors and χ⁽²⁾ with their ground state (8 atoms, 96 k-points, 462-point k-mesh for the density and further k-points of its own for the field's response): 3.0 min on 16 vCPUs (Intel Xeon)."]}}